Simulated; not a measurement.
{"formula": "MgSiS3", "space_group": "P2_1/m", "property": "orbital make-up of the electronic states", "method": {"name": "r²SCAN+rVV10, with Löwdin's projections of the states", "program": "our DFT code", "known_error": "In our tests on 61 crystals, our DFT code and VASP agreed within 0.05 eV on a centre and 1 point on a share nine times in ten, but another choice of orbitals often changes a share by 10 to 60% of itself, and typically moves a centre by 0.1 eV, or by 0.3 for an early metal's d and 0.7 for a metal's p."}, "notes": ["Our DFT code projects the states on free atoms' orbitals, made orthogonal by Löwdin's method, and our own script averages over energy, so counts and shares are approximate.", "A shell's centre is the mean energy of the middle 80% of its filled states, over all its element's atoms, and its marks are the means around their 10% and 90% points. Its count includes its share of the bonds, so a formally empty shell has one too.", "Energies are from the valence-band top, and states are counted down to −17 eV. A shell may have gaps between its marks, so its centre is a mean and needn't be a level. Weight in a distant band can pull a mark far out, and the centre too.", "The shares of the highest filled and the lowest empty state are means over any states that are degenerate with them. Those within 0.3 eV can differ, since a flatter band nearby can outweigh that state.", "The remaining notes are on the crystal's structure and ground state.", "The gap in r²SCAN+rVV10 is typically 20 to 30% too narrow, by our tests."], "caution": "Some of these results are doubtful; see the notes after them.", "values": {"filled_shells": {"Si 3p": {"electrons_per_atom": 2.2, "centre_eV": null, "lower_mark_eV": null, "upper_mark_eV": -2.8}, "S 3p": {"electrons_per_atom": 4.9, "centre_eV": -2.39, "lower_mark_eV": -5.4, "upper_mark_eV": -0.6}}, "shares_within_0.3_eV_of_the_valence_band_top_percent": {"S 3p": 97, "Si 3p": 1, "the rest": 2}, "shares_within_0.3_eV_of_the_conduction_band_bottom_percent": {"Si 3p": 33, "S 3p": 16, "the rest": 50}, "shares_of_the_highest_filled_state_percent": {"S 3p": 97, "the rest": 2}, "shares_of_the_lowest_empty_state_percent": {"Si 3p": 38, "S 3p": 10, "the rest": 51}}, "structure": {"cell": {"a": 5.985, "b": 3.513, "c": 10.283, "beta": 96.76}, "sites": [["Mg", "2e", 0.0999, 0.25, 0.1653], ["Si", "2e", 0.3228, 0.25, 0.7377], ["S", "2e", 0.1961, 0.25, 0.9208], ["S", "2e", 0.6623, 0.25, 0.7193], ["S", "2e", 0.8382, 0.25, 0.3661]], "relaxed_in": "r²SCAN+rVV10", "starting_structure": "a calculated one from the Alexandria database"}, "ground_state": {"method": "r²SCAN+rVV10", "program": "our DFT code", "energy_above_hull_meV_per_atom": 106, "magnetic_order": "none"}, "notes_on_the_results": {"notes": ["Part of Si 3p lies far down, among the s bands, which pull its lower mark down to −12.8 eV, and can pull its centre too, which comes out at −6.84 eV, so neither is given as a value.", "The rest of the states lies in shells that aren't named, such as most elements' outer s, or in no orbital, as between the atoms. At the conduction-band bottom it is so large that the named shells are a poor description. Most metals' empty p shells aren't projected on, so their neighbours' counts and shares take in part of that weight."]}, "run_times": {"this_property": ["Our DFT code, r²SCAN+rVV10 single point with density of states (10 atoms, 105 k-points, 960-point k-mesh for the density of states): 17 s on 16 vCPUs (AMD EPYC)."]}}